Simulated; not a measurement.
{"formula": "ScZr3P4", "space_group": "P2/c", "property": "Bader charges", "method": {"name": "r²SCAN, with Bader's analysis of the density", "program": "our DFT code", "known_error": "In our tests on over 100 crystals, our DFT code's and VASP's mean charges of an element differed by 0.01 e in the median, and by about 0.3 e at most, in perchlorates, where our DFT code's match a calculation with all the electrons."}, "notes": ["A Bader charge is not an oxidation state: in a salt it's usually smaller, and in an alloy it also counts how the atoms share the space.", "Our own script averages the atoms' charges, and gives any maximum of the density on a bond between two like atoms of a non-metal or metalloid to those atoms.", "Electrons between the atoms, as in an electride, count as an atom's unless the density has a maximum there."], "values": {"mean_charges_e": {"Sc": 1.66, "Zr": 1.77, "P": -1.74}, "mean_basin_volumes_Å3": {"Sc": 10.4, "Zr": 13.6, "P": 24.3}}, "structure": {"cell": {"a": 6.486, "b": 7.485, "c": 6.474, "beta": 109.34}, "sites": [["Sc", "2e", 0, 0.1247, 0.25], ["Zr", "2e", 0, 0.6229, 0.25], ["Zr", "2f", 0.5, 0.3767, 0.25], ["Zr", "2f", 0.5, 0.8727, 0.25], ["P", "4g", 0.2485, 0.1242, 0.0008], ["P", "4g", 0.2494, 0.3734, 0.4984]], "relaxed_in": "r²SCAN", "starting_structure": "a calculated one from the Alexandria database"}, "ground_state": {"method": "r²SCAN", "program": "our DFT code", "energy_above_hull_meV_per_atom": 22, "magnetic_order": "none"}, "run_times": {"this_property": ["Our DFT code, r²SCAN single point with Bader charges (16 atoms, 300 k-points): 20 s on 16 vCPUs (AMD EPYC)."]}}